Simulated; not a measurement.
{"formula": "ScSe", "space_group": "Fm-3m", "property": "lattice thermal conductivity", "of": {"temperature_K": 600}, "method": {"name": "the phonons' Boltzmann equation with three-phonon, four-phonon and isotope scattering but none by electrons, and wave-like tunnelling between branches, on forces from r²SCAN", "program": "The DFT code, phono3py 4.13 and FourPhonon 1.3, with our own scripts for the force constants", "known_error": "In our test on six metals, against the lattice's part in published calculations that have the electrons' scattering, three came within 15% and three were about 2 to 4 times too high, and four carbides and nitrides that we checked for their high values were 4 to 9 times too high."}, "notes": ["The conductivity is a mean over directions, for the perfect lattice as it is at 0 K, whether or not that survives to this temperature.", "The force constants were fitted to the forces in 72 randomly displaced supercells, without the long-range forces of Born charges, which need a gap.", "In r²SCAN the crystal has no gap, or one of under 0.1 eV. Heat that electrons carry, which is most of a good metal's, is left out, and so is their scattering of phonons. In our test, InAs, InSb and black phosphorus, whose calculated gaps are under 0.1 eV, came within 13% of their measured conductivities. Cu, TiC and θ-TaN came within 15% of the lattice's part in published calculations that have that scattering, but W was 4 times as high. Al was about 2 to 3.5 times as high as published even without it. TiN, HfN, TaC and NbC, which were checked for their high values, were 4 to 9 times as high as published lattice parts.", "The strongest bonds set the cubic forces' share, which says little of a loosely held atom.", "The carriers' medians are weighted by the heat that each mode carries, and that of the free path needn't be the product of the other two. These medians follow whichever modes still carry the heat, so more scattering can raise them.", "Branches are counted from the lowest at each wavevector.", "The phonons' mesh has 9,261 wavevectors, and a listed mode's share of the heat is that of all its equivalent wavevectors together. The modes nearest Γ also stand for the longer waves that the mesh misses, so their shares, and those of the lowest frequencies, depend on the mesh. The four-phonon rates are sampled at random, so the lifetime and share of a mode that is scattered mostly that way can be far off.", "Tunnelling between branches is in the conductivity, and is left out of the shares of the heat and of the medians. Tunnelling isn't calculated again for any figure in grains, with one isotope or without four-phonon scattering.", "The grains' walls are taken to scatter every phonon.", "The heat capacity and the diffusivity too are the vibrations' alone.", "The supercells' electrons are smeared by 0.2 eV, which weakens any anomaly that comes from the Fermi surface.", "Wavevectors q are in the reciprocal axes of the conventional cell.", "The remaining notes are on the crystal's structure and ground state.", "A real form can lie above another if it is made at high pressure or temperature. DFT can also misrank two forms, as r²SCAN puts rutile above anatase, and hcp Co above bcc."], "caution": "Some of these results are doubtful; see the notes after them.", "structure": {"cell": {"a": 5.46}, "sites": [["Sc", "4a", 0, 0, 0], ["Se", "4b", 0.5, 0.5, 0.5]], "relaxed_in": "r²SCAN", "starting_structure": "a measured one from the Crystallography Open Database"}, "values": {"conductivity_W_per_m_K": 4.8, "isotopically_pure_conductivity_W_per_m_K": 4.8, "conductivity_in_100_nm_grains_W_per_m_K": 4.1, "lattice_thermal_diffusivity_mm2_per_s": 2.4, "isochoric_heat_capacity_MJ_per_m3_K": 2.01, "heat_carriers": {"median_free_path_nm": 7.3, "median_speed_km_per_s": 3.0, "median_lifetime_ps": 1.9, "percent_of_heat_capacity_that_carries_half_the_heat": 5.4}, "frequency_below_which_heat_is_carried_cm-1": {"50%": 83, "90%": 194}, "percent_of_heat_by_frequency_cm-1": {"0 to 25": 11, "25 to 50": 14, "50 to 75": 18, "75 to 100": 21, "100 to 125": 12, "125 to 150": 7, "150 to 175": 1, "175 to 200": 8, "200 to 225": 7, "over 225": 1}, "percent_of_heat_by_branch": {"1": 30, "2": 26, "3": 27, "4": 9, "5": 6, "6": 2}, "modes_that_carry_the_most_heat": [{"branch": 3, "at": "q = (1/21, 1/21, 1/21)", "equivalent_wavevectors": 8, "frequency_cm-1": 23, "speed_km_per_s": 4.7, "lifetime_ps": 53, "percent_of_heat": 4.1}, {"branch": 1, "at": "q = (2/21, 0, 0)", "equivalent_wavevectors": 6, "frequency_cm-1": 14, "speed_km_per_s": 2.3, "lifetime_ps": 160, "percent_of_heat": 2.1}, {"branch": 2, "at": "q = (2/21, 0, 0)", "equivalent_wavevectors": 6, "frequency_cm-1": 14, "speed_km_per_s": 2.3, "lifetime_ps": 160, "percent_of_heat": 2.1}, {"branch": 1, "at": "q = (2/21, 2/21, 0)", "equivalent_wavevectors": 12, "frequency_cm-1": 19, "speed_km_per_s": 2.3, "lifetime_ps": 86, "percent_of_heat": 1.9}, {"branch": 1, "at": "q = (4/21, 2/21, 0)", "equivalent_wavevectors": 24, "frequency_cm-1": 30, "speed_km_per_s": 2.2, "lifetime_ps": 44, "percent_of_heat": 1.4}, {"branch": 1, "at": "q = (5/21, 1/7, 1/21)", "equivalent_wavevectors": 48, "frequency_cm-1": 42, "speed_km_per_s": 3.1, "lifetime_ps": 8.7, "percent_of_heat": 1.1}, {"branch": 2, "at": "q = (1/7, 1/21, 1/21)", "equivalent_wavevectors": 24, "frequency_cm-1": 29, "speed_km_per_s": 3.8, "lifetime_ps": 9.7, "percent_of_heat": 1.1}, {"branch": 3, "at": "q = (2/21, 2/21, 2/21)", "equivalent_wavevectors": 8, "frequency_cm-1": 47, "speed_km_per_s": 4.8, "lifetime_ps": 18, "percent_of_heat": 1.0}], "heat_capacity_weighted_anharmonic_linewidth_percent_of_frequency": 6.9, "that_linewidth_without_four_phonon_scattering_percent": 4.2, "cubic_forces_at_classical_thermal_displacements_percent_of_harmonic": 28, "four_phonon_percent_of_heat_carrying_phonons_scattering": 30, "tunnelling_percent_of_conductivity": 7}, "ground_state": {"method": "r²SCAN", "program": "dft", "energy_above_hull_meV_per_atom": 33, "magnetic_order": "none"}, "notes_on_the_results": {"notes": ["The conductivity would be 54% higher without four-phonon scattering, and 8% lower in the relaxation-time approximation.", "Our own correction for the longest sound waves, which phono3py's mesh samples poorly, gives 4% of the conductivity.", "At 600 K its phonons are strongly damped. Heat then also shifts their frequencies, which is left out, and can change the value by a third or more.", "A separate calculation of its harmonic spectrum, by frozen waves, found no imaginary mode at its own wavevectors.", "The remaining notes are on the crystal's structure and ground state.", "The crystal lies 33 meV per atom above another structure of this formula, one built by analogy with a form of ScTe, in space group P6_3/mmc."]}, "run_times": {"this_property": ["Drawing of randomly displaced supercells: 1 s on 4 vCPUs (AMD EPYC).", "r²SCAN single point, 72 runs: from 9 s (18 atoms, 63 k-points) to 42 s (30 atoms, 75 k-points) on 16 vCPUs (AMD EPYC), summing to 21 min.", "r²SCAN single point, 4 runs: from 19 s (16 atoms, 56 k-points) to 25 s (18 atoms, 45 k-points) on 4 vCPUs (AMD EPYC), summing to 87 s.", "phono3py and FourPhonon, phonon Boltzmann transport with three-phonon scattering and randomly sampled four-phonon processes, after a fit of force constants to given forces (2 atoms, 9,261 three-phonon q-points): 1.9 min on 16 vCPUs (AMD EPYC).", "Together these used 6.3 vCPU-hours."]}}